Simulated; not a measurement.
{"formula": "RbIF4", "space_group": "C2/c", "property": "electric field gradients and quadrupole couplings", "method": {"name": "r²SCAN", "program": "dft", "known_error": "In our tests on 74 crystals, 83 quadrupole couplings of various elements lay typically 10% from the measured ones, and within 25% four times in five, though small ones can be far off."}, "notes": ["The gradients are for atoms at rest. Vzz is the tensor's principal value of largest size. A coupling is the size of eQVzz/h, for the isotope's tabulated quadrupole moment Q (Stone, IAEA, INDC(NDS)-0833, 2021). A site's number counts its element's sites in the structure's order.", "Spin–orbit coupling is left out, which can move the gradients at and beside I. In our tests it moved some heavy elements' by next to nothing, and Bi's in Bi₂Se₃ by over half.", "The remaining notes are on the crystal's structure and ground state.", "The gap of a halide in r²SCAN is typically 25 to 35% too narrow, by our tests."], "caution": "The crystal's structure or ground state is in some doubt; see the notes after the results.", "structure": {"cell": {"a": 10.698, "b": 4.763, "c": 9.466, "beta": 97.92}, "sites": [["Rb", "4e", 0, 0.245, 0.25], ["I", "4c", 0.25, 0.25, 0], ["F", "8f", 0.0611, 0.2458, 0.9272], ["F", "8f", 0.2743, 0.4514, 0.3533]], "relaxed_in": "r²SCAN", "starting_structure": "a calculated one from the Alexandria database"}, "values": {"sites": {"Rb": {"Vzz_1e21_V_per_m2": -2.83, "asymmetry": 0.46, "isotope": "87Rb", "quadrupole_coupling_size_MHz": 9.15, "highest_NQR_line_MHz": 4.73}, "I": {"Vzz_1e21_V_per_m2": -221, "asymmetry": 0.02, "Vzz_axis": "at 90° to its shortest bond (to F)", "isotope": "127I", "quadrupole_coupling_size_MHz": 3682, "highest_NQR_line_MHz": 1104}, "F1": {"Vzz_1e21_V_per_m2": 14.5, "asymmetry": 0.29}, "F2": {"Vzz_1e21_V_per_m2": 14.8, "asymmetry": 0.39}}}, "ground_state": {"method": "r²SCAN", "program": "dft", "energy_above_hull_meV_per_atom": 26, "magnetic_order": "none"}, "notes_on_the_results": {"notes": ["Among the atoms of I, Vzz lies along 2 different directions.", "By Löwdin's projections, I's p orbital along the axis of Vzz holds 1.98 electrons, and the two across it 0.68 each on average. These counts move charge from anions to cations, so they compare only between sites with like neighbours, and to about 0.03 electron. In our tests such counts followed large changes of a gradient, but not always those of about 10%.", "The remaining notes are on the crystal's structure and ground state.", "The crystal's relaxation moved far from the starting structure."]}, "run_times": {"this_property": ["r²SCAN single point with electric field gradients (12 atoms, 180 k-points): 24 s on 4 vCPUs (Intel Xeon).", "r²SCAN single point (12 atoms, 180 k-points): 33 s on 4 vCPUs (Intel Xeon).", "Together these used 3.8 vCPU-minutes."]}}